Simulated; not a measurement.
{"formula": "GdRu2SiC", "space_group": "Cmcm", "property": "dilute substitutional solute", "of": {"solute": "Cu"}, "method": {"name": "r²SCAN supercell, relaxed in a fixed cell and corrected for its strain", "program": "dft", "known_error": "In pure non-magnetic metals, plain r²SCAN missed 22 measured heats of solution by 0.13 eV on average and up to 0.5, 32 changes of volume by 0.6 Å³ and up to 3.8, with transition metals' the worst, and 18 bindings with a vacancy by 0.07 eV and up to 0.2, and all three heats at saturation were 0.3 to 0.7 eV too high; no compound was checked; no magnet was checked in this functional."}, "notes": ["The remaining notes are on the crystal's structure and ground state.", "r²SCAN can choose the wrong magnetic order in a metal."], "caution": "Some of these results are doubtful; see the notes after them.", "structure": {"cell": {"a": 3.835, "b": 11.052, "c": 7.133}, "sites": [["Gd", "4c", 0, 0.4509, 0.25], ["Ru", "8f", 0, 0.1642, 0.0574], ["Si", "4c", 0, 0.7297, 0.25], ["C", "4a", 0, 0, 0]], "relaxed_in": "r²SCAN", "starting_structure": "a measured one from the Crystallography Open Database"}, "values": {"replaces": "Ru", "heat_of_solution_from_its_element_eV": 0.38, "chemical_potential_of_the_replaced_atom_for_that_heat_from_its_element_eV": -0.44, "heat_of_solution_at_saturation_eV": 0.38, "change_of_volume_Å3_per_solute_atom": -1.5}, "ground_state": {"method": "r²SCAN", "program": "dft", "energy_above_hull_meV_per_atom": 0, "magnetic_order": "antiferromagnetic"}, "notes_on_the_results": {"notes": ["One atom of Cu took the place of one of Ru or Si or C or Gd in an antiferromagnetic supercell of 80 atoms that repeats every 10.7 Å, and the atoms were relaxed in the fixed cell. Each of four unlike sites was calculated.", "Its heat of solution on Ru is 0.38 eV, counted from fcc Cu (space group Fm-3m). That is for the growth of the host that favours the solute most, with a chemical potential, counted from the element at 0 K, of −0.44 eV for Ru, in equilibrium with solid GdRu₂Si₂ from the Materials Project and solid GdC₂ from our own calculations. The heat would be 0.51 eV on Si, 2.11 eV on C and 2.94 eV on Gd, in the growth that favours each. So those differences needn't be site preferences. The Cu prefers the site of Ru to that of Si by 0.90 eV where the host is grown poorest in Ru, the site of Si to that of Ru by 0.31 eV where it is poorest in Si, the site of Si to that of Ru by 0.03 eV where it is poorest in C, and the site of Ru to that of Si by 0.54 eV where it is poorest in Gd. None of the compounds of Cu that were calculated would form first in that growth, so the heat at saturation is the same. The higher the heat at saturation, the less dissolves.", "With the Cu on Ru, relaxing moves the nearest atom, C, by 0.05 Å outwards. The Cu stays on the site, and as nearest neighbours has 1 C at 1.92 Å. By the cell's stress and the host's bulk modulus, each atom of Cu would shrink the crystal by 1.5 Å³, or 10% of a mean atom's volume. The Cu has next to no moment.", "On Si the Cu would change the volume by +0.1 Å³, and has 6 Ru at 2.47 Å. On C it would change the volume by +11.1 Å³, and has 2 Ru at 2.33 Å and 4 Gd at 2.78 Å. On Gd it would change the volume by −2.9 Å³, ends 0.95 Å off the site, and has 2 C at 2.13 Å and 1 Si at 2.56 Å.", "No site between the atoms was calculated. Each cell was relaxed again after the Cu had been pushed 0.3 Å off its place, so that no symmetry could hold it. That lowered the cell's energy by 0.08 eV for the lone Cu on Gd, and the results above are for that form. A lower form may still have been missed. Zero-point motion and the entropy of vibrations are left out."]}, "run_times": {"this_property": ["Choice of a supercell: 2 s on 16 vCPUs (AMD EPYC).", "r²SCAN single point, 15 runs (spin-polarised): from 59 s (80 atoms, 12 k-points) to 12 min (80 atoms, 120 k-points) on 16 vCPUs, summing to 47 min.", "r²SCAN single point, 3 runs (80 atoms, 120 k-points, spin-polarised): 8.3 to 12 min each on 32 vCPUs, summing to 30 min.", "r²SCAN relaxation in a fixed cell, 13 runs (80 atoms, 12 k-points, spin-polarised): from 1.9 min (6 steps) to 6.6 min (9 steps) on 16 vCPUs, summing to 55 min.", "Together these used 43 vCPU-hours.", "Its runs, timed or not, include those on the perfect crystal, but not any shared ones behind its elements' energies and its competing phases."]}}